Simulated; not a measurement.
{"formula": "Y2(SeO3)3", "space_group": "P6_3/m", "property": "band gap under pressure", "method": {"name": "r²SCAN, from cells of slightly less and more volume with the shape and atoms relaxed, at 0 K", "program": "dft", "known_error": "In our tests of r²SCAN on nine mostly stiff crystals without moments, the gap's dE/d ln V was on average 1.0 eV from the measured one and its dE/dP 7 meV per GPa, though a soft crystal's error per GPa can be many times that."}, "notes": ["The remaining notes are on the crystal's structure and ground state.", "The gap in r²SCAN is typically 20 to 30% too narrow, by our tests."], "caution": "Some of these results are doubtful; see the notes after them.", "structure": {"cell": {"a": 8.57, "c": 8.173}, "sites": [["Y", "4f", "1/3", "2/3", 0.0388], ["Se", "6h", 0.297, 0.0279, 0.25], ["O", "6h", 0.1403, 0.4916, 0.25], ["O", "12i", 0.1503, 0.7334, 0.5884]], "relaxed_in": "r²SCAN", "starting_structure": "a guess, made by putting other elements into another crystal's structure, and relaxing or resizing it with learned potentials"}, "values": {"gap_slope_with_pressure_meV_per_GPa": 9.2, "gap_slope_with_log_volume_eV": -0.1, "least_direct_gap_slope_with_log_volume_eV": -1.26, "hydrostatic_bulk_modulus_GPa": 10.6}, "ground_state": {"method": "r²SCAN", "program": "dft", "energy_above_hull_meV_per_atom": 48, "band_gap_eV": 5.17, "magnetic_order": "none"}, "notes_on_the_results": {"notes": ["With 2% less and more volume (steps of 0.02 in ln V), and the shape and atoms relaxed, the pressure changes by +0.23 and −0.20 GPa, which is a bulk modulus of 10.6 GPa. Each 1% of volume changes a by 0.43% and c by 0.13%.", "The r²SCAN gap changes by +4 meV when squeezed and by +1 meV when stretched, so dE/d ln V is −0.10 eV and dE/dP is 9.2 meV per GPa. The two sides differ, so that slope is rough.", "The least direct gap changes by +23 meV when squeezed and by −27 meV when stretched, so its dE/d ln V is −1.26 eV and its dE/dP is 119.0 meV per GPa.", "A slope of under 1 eV in the volume is within the method's error, so even its sign is unsure.", "The remaining notes are on the crystal's structure and ground state.", "The crystal lies 48 meV per atom above another structure of this formula, one built by analogy with a form of Ho₂Se₃O₉, in space group P-1."]}, "run_times": {"this_property": ["r²SCAN relaxation in a fixed cell, 5 runs (28 atoms, 5×5×5 k-mesh): from 10 s (1 step) to 45 s (6 steps) on 16 vCPUs, summing to 2.2 min.", "r²SCAN single point with band energies, 3 runs (28 atoms, 3×3×3 k-mesh, bands at 23 k-points): 7 to 11 s each on 16 vCPUs, summing to 26 s.", "Together these used 42 vCPU-minutes."]}}